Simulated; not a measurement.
{"formula": "MgHg2S3", "space_group": "Imm2", "property": "doping limits", "method": {"name": "r²SCAN+rVV10 supercells of the charged native defects, at one k-point, corrected for their size, and set against HSE06's band edges", "program": "VASP 6.6.1, with our DFT code for the band edges and the permittivity, and pydefect 0.10.1 for the correction", "known_error": "Where two crystals' limits differed by 0.75 eV or more, the one with the lower value had reached the higher measured carrier density in 26 of 26 p-type pairs, mostly against three oxides, and 36 of 47 n-type ones, and in wide gaps the limits can be too hopeful by 0.7 eV or more."}, "notes": ["The limits are from vacancies of Mg, Hg and S; interstitial Mg, Hg and S; the antisites S on Mg, S on Hg, Mg on S and Hg on S. Net charges are in brackets, with any spin. With its electrons paired, each is taken at its usual charges, or, if it has none, at growing charges of both signs, up to one that is too great for it, and beyond 4 only as far as its ions' full charges lead. Unpaired electrons are tried where one of those states has a level for them. A listed state needn't be the defect's stable one anywhere in the gap, and at a high charge may include carriers that the host traps beside it. The supercell has 48 atoms, and its images lie 10.1 Å apart. There, at one mean-value k-point, away from Γ, VASP relaxed 71 defect structures with PBEsol, and then, with r²SCAN+rVV10, each defect's best at each charge that it held. A relaxation stops, often at its first step in the second functional, once it is predicted to gain under 4 meV more in the first or 8 meV in the second, and that gain is counted. One that runs out of steps may have up to 50 meV left. The size correction (after Kumagai and Oba) uses a static permittivity of 13.0 to 15.6 by axis.", "A limit is the Fermi level at which the first of these native defects costs nothing, and says nothing of whether a dopant dissolves or is shallow.", "The remaining notes are on the crystal's structure and ground state.", "Without spin–orbit coupling, a narrow gap in r²SCAN+rVV10 of a compound of Sb, Te, Hg or Tl can be too wide as well as too narrow."], "caution": "Some of these results are doubtful; see the notes after them.", "values": {"host_band_gap_eV": 1.54, "p_type_limit_above_valence_band_eV": null, "n_type_limit_below_conduction_band_eV": -0.37, "growth_for_these_limits": "the best for each doping"}, "structure": {"cell": {"a": 4.125, "b": 12.313, "c": 5.781}, "sites": [["Mg", "2a", 0, 0, 0], ["Hg", "4d", 0, 0.3348, 0.0057], ["S", "2b", 0, 0.5, 0.2739], ["S", "4d", 0, 0.161, 0.2455]], "relaxed_in": "r²SCAN+rVV10", "starting_structure": "a calculated one from the Alexandria database"}, "ground_state": {"method": "r²SCAN+rVV10", "program": "our DFT code", "energy_above_hull_meV_per_atom": 54, "magnetic_order": "none"}, "notes_on_the_results": {"notes": ["Aligned by the mean electrostatic potential, HSE06's valence-band top lies 0.36 eV below r²SCAN+rVV10's, and its conduction-band bottom 0.25 eV above r²SCAN+rVV10's, whose gap is 0.93 eV with the supercell's settings. These values leave out spin–orbit coupling, which narrows the ground state's gap by 0.02 eV. The chemical potentials are bounded by the crystal's competing phases, calculated in our DFT code with r²SCAN+rVV10 at 0 K. Any lower form of its own formula is ignored. These energies put the crystal 54 meV per atom above its competing phases of other formulas, so it is taken as level with them, which narrows the chemical potentials' range or fixes them. No growth is in equilibrium with so unstable a crystal. Its own atoms' chemical potentials are on average 0.05 eV higher than those that are used, and one element's may be many times that, which could shift a limit either way.", "p-type limit: not settled, since the whole cell rearranged around Hg on S (4+), which might pin first. The structures that did settle put it at 0.18 eV or more, counted from the valence-band top into the gap. With the Fermi level at that value, interstitial Mg (2+) costs nothing. This is with chemical potentials, counted from the elements at 0 K, of −3.40 eV for Mg, −0.48 eV for Hg and 0.00 eV for S, in equilibrium with elemental S, solid HgS from the Materials Project and solid MgS from the Materials Project.", "In that growth, with the Fermi level at the valence-band top, the formation energies, in the order in which the donors would pin it, are −0.36 eV for interstitial Mg (2+), 0.04 eV for interstitial Hg (2+), 0.10 eV for the S vacancy (2+), 0.40 eV for S on Mg (3+, spin 1/2), 0.27 eV for Hg on S (2+), 0.57 eV for S on Mg (4+), 0.31 eV for S on Mg (2+), 1.18 eV for Mg on S (4+), 1.20 eV for S on Hg (4+), 0.81 eV for S on Hg (2+), 1.30 eV for S on Hg (3+, spin 1/2), 1.82 eV for Mg on S (3+, spin 1/2), 0.89 eV for S on Mg (+, spin 1/2), 1.84 eV for Mg on S (2+), 1.11 eV for S on Hg (+, spin 1/2) and 1.67 eV for interstitial Hg (+, spin 1/2). Where a defect costs more at a greater charge, by these energies it never takes that charge with the Fermi level in the gap. Interstitial Mg (2+) has 4 S at 2.40 to 2.46 Å.", "n-type limit: −0.37 eV, counted from the conduction-band bottom into the gap, and so inside the band. Only with the Fermi level there would the Mg vacancy (2−) cost nothing. This is with chemical potentials, counted from the elements at 0 K, of −2.91 eV for Mg, 0.00 eV for Hg and −0.48 eV for S, in equilibrium with elemental Hg, solid HgS from the Materials Project and solid MgS from the Materials Project.", "In that growth, with the Fermi level at the conduction-band bottom, the formation energies, in the order in which the acceptors would pin it, are 0.73 eV for the Mg vacancy (2−), 0.94 eV for the Hg vacancy (2−), 1.75 eV for the S vacancy (2−), 2.47 eV for S on Mg (2−), 5.04 eV for Hg on S (4−), 4.24 eV for Hg on S (3−, spin 1/2), 2.95 eV for Hg on S (2−), 3.00 eV for interstitial S (2−), 1.67 eV for the S vacancy (−, spin 1/2), 4.16 eV for Mg on S (2−), 2.13 eV for the Mg vacancy (−, spin 1/2), 2.36 eV for the Hg vacancy (−, spin 1/2), 2.41 eV for S on Mg (−, spin 1/2), 2.66 eV for Hg on S (−, spin 1/2) and 3.90 eV for Mg on S (−, spin 1/2). Where a defect costs more at a greater charge, by these energies it never takes that charge with the Fermi level in the gap. For Mg on S (4−) there is only a rough estimate from PBEsol, by which it would pin the Fermi level later. Around the Mg vacancy (2−), its 4 nearest S (at first 2.44 Å away) move about 0.2 Å inwards.", "Interstitial S (−), S on Mg (4−) and S on Mg (3−) are left out, since each doesn't hold that charge here, and gives electrons to the conduction band or to distant atoms. Whether a defect holds a charge was tested only in PBEsol or r²SCAN, so a state that is left out might be held with the Fermi level between r²SCAN's band edge and HSE06's. The n-type limit lies beyond r²SCAN's own band edge, so such a state could pin the Fermi level sooner. A hole or an electron in a wide orbital that is made of a band's own states is taken to move with that band's edge from r²SCAN to HSE06. The formation energies above include that change, which is 0.36 eV for S on Hg (3+, spin 1/2), 0.36 eV for the Mg vacancy (−, spin 1/2) and 0.36 eV for the Hg vacancy (−, spin 1/2).", "Another form of this crystal is 1 meV per atom lower, so this one may be unstable to a distortion that this supercell can't hold."]}, "run_times": {"this_property": ["Our DFT code, r²SCAN single point, 2 runs (6 atoms): 4 s (64 k-points) and 12 s (243 k-points) on 4 vCPUs (Intel Xeon 6975P-C).", "Our DFT code, r²SCAN single point with band energies (6 atoms, 144 k-points, bands at 162 k-points): 7 s on 16 vCPUs (AMD EPYC).", "Our DFT code, r²SCAN single point with band energies (6 atoms, 144 k-points, bands at 4 k-points): 7 s on 4 vCPUs (Intel Xeon Platinum 8488C).", "Our DFT code, HSE06 single point (6 atoms, 135 k-points): 48 s on 16 vCPUs (AMD EPYC).", "Our DFT code, r²SCAN single point with band energies (6 atoms, 135 k-points, bands at 4 k-points): 10 s on 4 vCPUs (AMD EPYC).", "Our DFT code, r²SCAN DFPT Γ-point phonons, permittivity and Born charges with their ground state (6 atoms, 144 k-points, 972-point k-mesh for the density and further k-points of its own for the field's response): 58 s on 16 vCPUs (AMD EPYC).", "pydefect, finite-size charge corrections, 102 runs: 2 to 4 s each on 4 vCPUs, summing to 4.5 min.", "Its runs, timed or not, include those on the perfect crystal, and any on an element, but not those behind its hull of competing phases."]}}